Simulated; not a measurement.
{"material": "amorphous SnO₂", "defect": "Nb in place of Sn", "method": "These results are calculated by density functional theory, in the hybrid HSE06 unless a key names another functional. The film is modelled by 6 periodic cells, with no surface, which were chosen from 8 for a low energy and a wide gap. First the learned potential PET-MAD-S 1.6 quenched them from the melt at about 60 K/ps, with springs to keep hot anions from pairing. r²SCAN then aged each by keeping whichever of over 100 local disturbances lowered it, and r²SCAN+rVV10 relaxed it to zero stress. Plain r²SCAN then relaxed its atoms once more. Each site is a random Sn atom of a cell. The film only relaxes about the defect, and isn't melted or annealed with it, so an impurity that was there during growth may be bonded otherwise. Our plane-wave PAW DFT code relaxed each charge at fixed volume and spin, first in r²SCAN (500 eV) from distorted starts and from the neighbouring charges' structures, and then in HSE06 (450 eV) from the best of those, at the k-point (¼, ¼, ¼), with Γ too for the band edges. Spin–orbit coupling and zero-point motion are left out. Charged cells have Kumagai and Oba's correction, and vertical levels that of Gake et al., both in our own code, with the film's dielectric constants from perturbation theory in r²SCAN, at Γ in one to three of its cells.", "known_error": "In our tests, mostly on vacancies, H and main-group guests in oxides and nitrides, a site's thermodynamic level in HSE06 moved by 0.05 eV in VASP at the same structures (root mean square), by 0.2 in a cell four times as large, and by 0.2 with 60% more starts, which moved a mean of six sites by 0.1. Most hardly moved, and a few by 1 eV or more. Those starts moved HSE06's vertical levels by 0.4 eV, and formation energies in both HSE06 and r²SCAN by 0.2, apart from two sites in Si₃N₄. Where we compared them, HSE06's gaps of such cells lay from about 1.5 eV under measured ones (SiO₂ and AlN) to about 1 over (Nb₂O₅), so whether a level near an edge is in a real film's gap isn't settled.", "check_against_measurements": "In HSE06, eleven vertical levels in amorphous oxides were 0.9 eV from measured absorption, photoemission and detrapping energies (root mean square), which misses our bar of 0.6, though an absorption also has the attraction that these leave out. The error in a change was 1.2 eV, against 2.1 for predicting none. HSE06's thermodynamic levels in two silicate glasses failed against redox potentials in melts: under 80% of pairs were in order, and changes were worse than predicting none. A melt compensates each charge and these cells don't, and the errors follow the defect's charge, by about 1 eV for each unit.", "definitions": "A level is the Fermi level at which two relaxed charges are equal in energy, whatever barrier lies between them. A vertical level keeps the atoms of its first charge, and has no attraction between electron and hole. Each method's edges are its own highest filled and lowest empty levels of the same cell with nothing added. They can be tail states, and they and the film's own traps can lie on the miscoordinated atoms that a fast quench leaves. U is the level at which a charge gains an electron less that at which it loses one. It is given only at sites where every carrier is on or beside the defect, and the spin on the Nb changes in both steps with no bond between anions made or broken, so its mean needn't be the difference of the mean levels. A carrier counts as spread if under about half of it lies in a sphere of 15 atoms' volume. So small a cell can't hold a shallow, hydrogen-like state. A state with no unpaired electron is spin-restricted. Each method has its own state of each charge, which is the lowest that it found, except that one with a spread carrier has to be 0.7 eV lower to count, and one with a carrier trapped elsewhere 0.5 eV. Charges that weren't tried can be lower, as the film itself can trap further carriers. A bond is any contact within 0.45 Å of the covalent radii's sum that no third atom bridges at over 80°. Formation energies have the Fermi level at the method's own valence edge, and exchange atoms with bcc Nb and grey Sn. They leave out what the glass itself gained, where undoing the defect shows a gain. If the Nb held all the change, its formal valence would be the charge plus 4. An atom's spin or share is that in its Voronoi cell.", "charges_tried": ["+1", "0", "−1"], "site": "6 of 6", "place_angstrom": [7.71, 9.14, 8.89], "bonds_of_the_Sn_that_was_there_in_r2scan": "O at 1.98, O at 2.00, O at 2.07, O at 2.10, O at 2.13, O at 2.20 Å", "the_host_cells_atoms_by_number_of_bonds_in_r2scan": {"O": {"2": 8, "3": 61, "4": 1}, "Sn": {"5": 7, "6": 28}}, "structure_before_relaxing_made_from_the_r2scan_host": {"lattice_angstrom": [[11.036, -0.02, -0.331], [-0.02, 10.767, -0.171], [-0.331, -0.171, 11.378]], "positions_angstrom": {"O1": [4.85, 9.28, 6.89], "O2": [3.89, 9.91, 4.09], "O3": [2.71, 6.24, 3.47], "O4": [9.47, 9.41, 8.02], "O5": [6.16, 4.84, 8.57], "O6": [8.44, 7.43, 4.58], "O7": [1.76, 2.31, 2.91], "O8": [10.11, 1.2, 3.82], "O9": [5.57, 9.32, 1.49], "O10": [2.18, 9.19, 8.8], "O11": [1.41, 1.11, 9.73], "O12": [7.77, 2.54, 9.96], "O13": [6.33, 2.31, 7.04], "O14": [0.44, 9.58, 10.88], "O15": [3.7, 8.34, 10.75], "O16": [6.9, 0.8, 0.77], "O17": [3.95, 3.95, 4.07], "O18": [7.13, 0.04, 8.0], "O19": [1.82, 6.3, 9.83], "O20": [2.27, 10.71, 1.93], "O21": [5.94, 9.47, 9.78], "O22": [2.13, 7.87, 5.91], "O23": [10.85, 1.7, 0.72], "O24": [-0.2, 7.07, 3.4], "O25": [8.54, 2.58, 1.86], "O26": [10.04, 9.32, 5.06], "O27": [0.37, 2.41, 6.87], "O28": [5.15, 2.22, 10.38], "O29": [0.41, 4.64, 2.21], "O30": [4.96, 6.5, 1.28], "O31": [3.71, 0.07, 11.08], "O32": [8.27, 8.08, 1.56], "O33": [3.18, 2.52, 0.39], "O34": [0.71, 10.38, 7.2], "O35": [2.19, 5.55, 7.22], "O36": [7.56, 7.76, 10.46], "O37": [3.95, 7.14, 8.32], "O38": [6.51, 0.27, 5.11], "O39": [2.63, 3.28, 8.81], "O40": [7.45, 5.03, 0.3], "O41": [5.82, 8.35, 4.37], "O42": [4.09, 4.14, 6.58], "O43": [0.75, 4.85, 5.16], "O44": [4.21, 1.64, 5.51], "O45": [4.13, 0.46, 8.41], "O46": [6.8, 5.04, 5.98], "O47": [0.28, 3.77, 10.74], "O48": [0.1, 4.55, 8.33], "O49": [8.9, 5.67, 9.53], "O50": [8.75, 3.62, 7.44], "O51": [8.96, 1.18, 6.1], "O52": [8.42, 10.25, 10.65], "O53": [2.62, 5.11, 1.09], "O54": [7.68, 7.57, 7.45], "O55": [9.31, 3.83, 4.5], "O56": [1.39, 0.34, 4.61], "O57": [9.99, 1.33, 8.86], "O58": [6.19, 5.39, 3.31], "O59": [2.34, 7.82, 1.09], "O60": [9.43, 5.92, 6.42], "O61": [4.3, 4.95, 10.26], "O62": [8.78, 5.51, 2.22], "O63": [4.53, 6.48, 5.41], "O64": [-0.05, 7.38, 8.27], "O65": [10.6, 9.62, 1.99], "O66": [6.87, 2.84, 3.99], "O67": [7.91, 10.31, 2.98], "O68": [4.86, 1.07, 2.82], "O69": [10.82, 6.63, 0.1], "O70": [5.52, 3.57, 1.5], "Sn71": [4.28, 5.11, 2.45], "Sn72": [-0.12, 5.76, 9.91], "Sn73": [5.42, 0.49, 6.83], "Sn74": [8.78, 6.56, 0.27], "Sn75": [3.81, 5.01, 8.33], "Sn76": [3.31, 1.68, 9.77], "Sn77": [8.8, 1.57, 0.14], "Sn78": [7.35, 4.09, 2.28], "Sn79": [3.29, 6.45, 11.25], "Sn80": [0.55, 2.72, 8.95], "Sn81": [5.83, 10.04, 3.29], "Sn82": [1.43, 3.25, 1.09], "Sn83": [8.2, 1.77, 7.95], "Sn84": [-0.12, 0.58, 5.96], "Sn85": [6.14, 3.91, 10.3], "Sn86": [9.55, 7.96, 6.49], "Sn87": [3.93, 8.38, 5.34], "Sn88": [5.52, 3.35, 5.45], "Sn89": [7.88, 5.45, 7.72], "Sn90": [11.24, 10.25, 8.74], "Sn91": [9.36, 8.68, 3.19], "Sn92": [6.6, 6.61, 4.8], "Sn93": [8.15, 1.3, 4.24], "Sn94": [7.17, 9.48, 0.36], "Sn95": [10.37, 4.1, 6.19], "Sn96": [4.18, 9.2, 8.94], "Sn97": [2.78, 5.3, 5.3], "Sn98": [0.42, 0.61, 2.7], "Sn99": [1.91, 7.44, 7.88], "Sn100": [3.13, 1.02, 3.88], "Sn101": [5.05, 1.63, 0.93], "Sn102": [2.59, 9.67, 0.28], "Sn103": [1.22, 6.54, 2.03], "Sn104": [10.31, 5.11, 3.42], "Nb105": [7.71, 9.14, 8.89]}}, "gap_in_hse06_ev": 2.37, "gap_in_r2scan_ev": 1.29, "levels": [{"charges": "+1/0", "above_valence_edge_in_hse06_ev": 2.92, "below_conduction_edge_in_hse06_ev": -0.55, "above_valence_edge_in_r2scan_ev": 1.97, "notes_on_hse06": ["Here it lies above the conduction edge, so charge 0 is at best metastable.", "Here a carrier lies mainly on the film's atoms beyond the defect's first neighbours at charge 0, in a trap that the film has anyway or that the defect made."]}, {"charges": "0/−1", "above_valence_edge_in_hse06_ev": 2.67, "below_conduction_edge_in_hse06_ev": -0.3, "above_valence_edge_in_r2scan_ev": 1.94, "notes_on_hse06": ["Here it lies above the conduction edge, so charge −1 is at best metastable.", "Here a carrier lies mainly on the film's atoms beyond the defect's first neighbours at charge 0 and −1, in a trap that the film has anyway or that the defect made."]}, {"charges": "+1/−1", "above_valence_edge_in_hse06_ev": 2.8, "below_conduction_edge_in_hse06_ev": -0.42, "above_valence_edge_in_r2scan_ev": 1.95, "notes_on_hse06": ["Here it lies above the conduction edge, so charge −1 is at best metastable.", "Here a carrier lies mainly on the film's atoms beyond the defect's first neighbours at charge −1, in a trap that the film has anyway or that the defect made."]}], "states_in_hse06": [{"charge": "+1", "unpaired_electrons": 0, "lowest_of_the_charges_tried_at_fermi_levels": "throughout the gap", "formation_energy_in_r2scan_ev": -4.95, "correction_included_in_hse06_ev": 0.14, "bonds_of_the_added_Nb": "O at 1.86, O at 1.97, O at 1.97, O at 1.98, O at 1.98, O at 2.20 Å", "unpaired_electrons_tried_in_either_method": [0], "starts": {"HSE06": 2, "r²SCAN": 7}, "largest_force_ev_per_angstrom": 0.011, "relaxed_positions_of_atoms_that_moved_over_0.15_angstrom": {"O4": [9.49, 9.32, 8.54], "O6": [8.54, 7.02, 4.13], "O11": [1.48, 1.09, 9.43], "O14": [0.58, 9.73, 10.98], "O20": [2.26, 10.61, 2.09], "O24": [-0.15, 7.18, 3.29], "O26": [9.72, 9.24, 5.03], "O34": [0.17, 10.0, 7.19], "O41": [5.99, 8.38, 4.54], "O54": [7.77, 7.73, 7.51], "O60": [9.47, 6.09, 6.45], "O62": [8.85, 5.4, 1.98], "Sn86": [9.76, 8.14, 6.7], "Sn87": [4.04, 8.35, 5.45], "Sn92": [6.68, 6.57, 4.66], "Sn102": [2.68, 9.66, 0.41], "Sn104": [10.18, 5.35, 3.44]}}, {"charge": "0", "unpaired_electrons": 1, "carriers": "some trapped elsewhere in the film", "formation_energy_in_r2scan_ev": -2.98, "bonds_of_the_added_Nb": "O at 1.86, O at 1.86, O at 1.98, O at 1.99, O at 2.02, O at 2.40 Å", "atoms_with_most_spin": [{"atom": "Sn86", "spin": 0.34, "from_the_added_atom_angstrom": 3.3, "bonds": "O at 2.12, O at 2.13, O at 2.19, O at 2.26, O at 2.29 Å"}, {"atom": "O26", "spin": 0.15, "from_the_added_atom_angstrom": 4.6, "bonds": "Sn at 2.02, Sn at 2.13, Sn at 2.19 Å"}], "unpaired_electrons_tried_in_either_method": [1], "starts": {"HSE06": 3, "r²SCAN": 11}, "largest_force_ev_per_angstrom": 0.028, "relaxed_positions_of_atoms_that_moved_over_0.15_angstrom": {"O4": [9.42, 9.24, 8.48], "O6": [8.6, 7.12, 4.2], "O11": [1.45, 1.08, 9.46], "O14": [0.55, 9.69, 10.96], "O24": [-0.13, 7.21, 3.28], "O26": [9.88, 9.46, 4.85], "O34": [0.19, 10.05, 7.2], "O41": [5.98, 8.36, 4.51], "O43": [0.7, 5.0, 5.19], "O54": [7.41, 7.58, 7.63], "O55": [9.27, 4.02, 4.49], "O60": [9.41, 6.04, 6.53], "O62": [8.85, 5.44, 2.02], "O64": [0.07, 7.38, 8.44], "O65": [10.48, 9.78, 1.89], "Sn86": [9.92, 8.17, 6.55], "Sn92": [6.74, 6.58, 4.7], "Sn104": [10.2, 5.38, 3.46], "Nb105": [7.61, 9.0, 8.82]}}, {"charge": "−1", "unpaired_electrons": 0, "carriers": "some trapped elsewhere in the film", "formation_energy_in_r2scan_ev": -1.04, "correction_included_in_hse06_ev": 0.13, "bonds_of_the_added_Nb": "O at 1.78, O at 1.84, O at 2.00, O at 2.04, O at 2.05, O at 2.60 Å", "shortest_new_or_shortened_unbridged_contacts_between_the_films_cations": ["Sn86–Sn99 at 3.06 Å"], "trapped_pairs": [{"what": "a pair of electrons", "mainly_on": [{"atom": "Sn86", "share": 0.33, "from_the_added_atom_angstrom": 4.0, "bonds": "O at 2.08, O at 2.30, O at 2.45, O at 2.46, Sn at 3.06 Å"}, {"atom": "O60", "share": 0.12, "from_the_added_atom_angstrom": 4.1, "bonds": "Sn at 1.98, Sn at 2.05, Sn at 2.30 Å"}, {"atom": "O26", "share": 0.1, "from_the_added_atom_angstrom": 4.6, "bonds": "Sn at 2.00, Sn at 2.08, Sn at 2.14 Å"}]}], "other_minima": [{"uncorrected_energy_over_this_in_hse06_ev": 0.13, "unpaired_electrons": 0}, {"uncorrected_energy_over_this_in_hse06_ev": 0.51, "unpaired_electrons": 0, "carriers": "some spread over the cell"}, {"uncorrected_energy_over_this_in_hse06_ev": 0.75, "unpaired_electrons": 2, "carriers": "some away from the defect"}, {"uncorrected_energy_over_this_in_hse06_ev": 0.87, "unpaired_electrons": 2, "carriers": "some away from the defect"}], "unpaired_electrons_tried_in_either_method": [0, 2], "starts": {"HSE06": 6, "r²SCAN": 14}, "largest_force_ev_per_angstrom": 0.032, "relaxed_positions_of_atoms_that_moved_over_0.15_angstrom": {"O4": [9.41, 9.23, 8.55], "O5": [6.29, 4.78, 8.52], "O6": [8.59, 7.28, 4.33], "O10": [2.19, 9.32, 8.64], "O11": [1.41, 1.03, 9.49], "O14": [0.57, 9.7, 10.95], "O18": [7.21, -0.09, 7.96], "O19": [2.04, 5.95, 9.85], "O25": [8.41, 2.51, 1.94], "O26": [9.86, 9.59, 4.71], "O34": [0.18, 10.09, 7.15], "O52": [8.4, 10.27, 10.81], "O54": [7.39, 7.51, 7.56], "O61": [4.44, 5.02, 10.22], "O62": [8.84, 5.45, 2.08], "O64": [0.16, 7.41, 8.78], "O65": [10.56, 9.71, 1.86], "O67": [7.85, 10.37, 2.85], "Sn75": [3.53, 5.01, 8.45], "Sn86": [10.34, 7.97, 5.93], "Sn91": [9.3, 8.75, 2.98], "Sn92": [6.76, 6.61, 4.78], "Nb105": [7.66, 8.92, 8.72]}}]}